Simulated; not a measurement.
{"formula": "GeO2", "space_group": "P4_2/mnm", "property": "point defect", "of": {"defect": "Ge vacancy"}, "method": {"name": "r²SCAN supercell at one k-point, searched from several starting structures in PBEsol, corrected for its size, and set against HSE06's band edges, with the energies of the states that are stable or nearly so from a larger supercell of 234 atoms", "program": "VASP 6.6.1, with our DFT code for the band edges and the permittivity, our DFT code for the search for higher spins, and pydefect 0.10.1 for the correction", "known_error": "This sort of defect wasn't checked systematically, but donors' levels deeper than 0.1 eV were 0.4 eV from measured ones on average, and anion vacancies' 0.6 eV, and localised holes were up to 0.8 eV too deep; formation energies were 0.5 eV off for Schottky and Frenkel pairs, nearly all in halides, and a like calculation of neutral oxygen vacancies was 0.8 eV off; those tests had no larger supercell."}, "notes": ["Charges from +2 to −4 were calculated, in a supercell of 96 atoms whose images lie 10.5 Å apart. There, at one mean-value k-point, away from Γ, VASP relaxed 55 defect structures with PBEsol, and then, with r²SCAN, the best at each charge that the defect held. A relaxation stops, often at its first step in the second functional, once it is predicted to gain under 4 meV more in the first or 8 meV in the second, and that gain is counted. One that runs out of steps may have up to 50 meV left. The size correction (after Kumagai and Oba) uses a static permittivity of 10.4 to 14.1 by axis.", "At a charge of −2 or above, the vacancy's holes can bond the anions around it in many ways. So further starting structures brought those anions together, or moved one towards the empty site. The most promising new structures, if any, were also relaxed in r²SCAN, and count where it finds them clearly lower. A still lower one isn't ruled out.", "O₂ is taken as no richer than at 1000 K and 1 bar, and all else is at 0 K.", "The remaining notes are on the crystal's structure and ground state.", "The gap in r²SCAN is typically 20 to 30% too narrow, by our tests."], "caution": "Some of these results are doubtful; see the notes after them.", "values": {"host_band_gap_eV": 3.73, "stable_charges": null, "transition_levels": [{"charges": "+1/0", "above_valence_band_eV": null, "below_conduction_band_eV": null}, {"charges": "0/-2", "above_valence_band_eV": null, "below_conduction_band_eV": null}, {"charges": "-2/-3", "above_valence_band_eV": null, "below_conduction_band_eV": null}, {"charges": "-3/-4", "above_valence_band_eV": 2.5, "below_conduction_band_eV": 1.24, "kind": "hole localised at the defect"}], "formation_energy_with_fermi_level_at_valence_band_top_eV": {"+1": null, "0": 8.79, "-2": null, "-3": 13.98, "-4": 16.48}, "formation_energy_with_fermi_level_in_mid_gap_eV": 8.38, "growth_for_these_energies": {"favours_the_defect": "most", "chemical_potentials_from_elements_at_0_K_eV": {"Ge": -3.25}, "in_equilibrium_with": ["O₂ gas at 1000 K and 1 bar"]}, "opposite_growth": {"chemical_potentials_from_elements_at_0_K_eV": {"Ge": 0.0}, "in_equilibrium_with": ["elemental Ge"], "adds_to_formation_energy_eV": 3.25}, "unpaired_electrons": {"+1": 1, "0": 0, "-2": 2, "-3": 1, "-4": 0}}, "structure": {"cell": {"a": 4.411, "c": 2.87}, "sites": [["Ge", "2a", 0, 0, 0], ["O", "4f", 0.306, 0.306, 0]], "relaxed_in": "r²SCAN", "starting_structure": "a measured one from the Crystallography Open Database"}, "ground_state": {"method": "r²SCAN", "program": "our DFT code", "energy_above_hull_meV_per_atom": 0, "magnetic_order": "none"}, "notes_on_the_results": {"notes": ["Aligned by the mean electrostatic potential, HSE06's valence-band top lies 0.93 eV below r²SCAN's, and its conduction-band bottom 0.32 eV above r²SCAN's, whose gap is 2.48 eV with the supercell's settings. Unless it is said below, a deep level stays put while those edges move, so its depth changes by that edge's shift.", "With r²SCAN, VASP also relaxed the states that are stable or nearly so in a larger supercell, of 234 atoms whose images lie 13.5 Å apart, and corrected them likewise. That changed their energies by −0.16 eV at +2, +0.06 eV at +1, +0.05 eV at 0, 0.00 eV at −1, 0.00 eV at −2, −0.03 eV at −3, +0.03 eV at −3 with the hole trapped and −0.04 eV at −4. The results include those changes, while the structures, the relaxation that follows a capture and any other state's energy are the first cell's. Counting from the valence-band top, the first cell alone gave (+1/0) at 1.13 eV; (0/−2) at 1.71 eV; (−2/−3) unsettled at 1.79 eV; (−3/−4) at 2.57 eV. Not all of that is settled. A still larger cell might move (+2/+1) by up to as much again, either way.", "The level (−2/−3) isn't settled, since if the localised hole comes out too deep, it comes out too near the valence band. At the level (−3/−4) the hole is localised on a single O (one with 2 Ge neighbours). Its energy is taken from the orbital that it empties, in the distorted cell with that orbital filled, since r²SCAN would spread it out, and moves with the valence-band top from r²SCAN to HSE06. It isn't clear whether one of its orbitals shifts with a band edge from r²SCAN to HSE06, which leaves its level (+2/+1) unsettled.", "At a charge of −4, its 6 nearest O (at first 1.88 to 1.91 Å away) move about 0.1 Å outwards. At a charge of −2, with two unpaired electrons and 76% of the atoms' spin on six O, its 6 nearest O (at first 1.88 to 1.91 Å away) move about 0.05 Å outwards. At a charge of 0, one O atom nearby moves 1.7 Å, into the empty site, and then has 2 O at 1.42 to 1.55 Å. At a charge of +1, with one unpaired electron and 58% of the atoms' spin on two O, one O atom nearby moves 1.7 Å, into the empty site, and then has 2 O at 1.41 to 1.52 Å. At a charge of +2, with two unpaired electrons and 62% of the atoms' spin on four O, one O atom nearby moves 2.3 Å, into the empty site, and then has 2 O at 1.39 to 1.44 Å. At a charge of −3 the defect has the localised hole. 81% of its orbital is on one O. The O's 2 bonds to Ge, of 1.77 Å, lengthen by 0.12 Å.", "Where a closed shell's last filled and first empty orbitals lay close in energy and were at least partly localised, our DFT code relaxed it in r²SCAN both without spin and as a triplet, in the first supercell. For the charge of +2, where they lay 0.25 eV apart, the triplet was then relaxed in VASP too, and there it lies 0.06 eV lower than the closed shell, and so takes its place. So the spin at +2 is unsure in r²SCAN. The spins' order may differ in the larger supercell, where they weren't compared. No state with opposed spins and no net moment was sought.", "The following capture's numbers are only for information, and aren't settled, since the energy of one of its two charges isn't. At a charge of −1 the defect can capture an electron from the conduction-band bottom, which frees 2.13 eV. The atoms then move, by 0.9 amu^½ Å in mass-weighted distance, and give 0.47 eV to phonons, so the emission peaks at 1.66 eV. Of that relaxation, 0.29 eV is the correction for the cell's size, mostly for the ions' polarisation beyond it. The motion and its forces are only those within the cell. By the forces that set off that motion, the phonons' mean energy is 66 meV. That makes the band 0.42 eV wide at half its height in the cold, and 0.45 eV at 300 K. The classical barrier to capture and the Huang–Rhys factor are too sensitive to the small forces that were left on the initial structure to be given. Any error in HSE06's gap passes into these energies. This capture is at the level (−1/−2), 1.61 eV above the valence-band top and 2.13 eV below the conduction-band bottom. That isn't among the levels above, since the state at a charge of −1 seems to miss being stable by 0.08 eV (which isn't settled) where it comes nearest. In that state, with three unpaired electrons and 74% of the atoms' spin on six O, its 6 nearest O (at first 1.88 to 1.91 Å away) move about 0.05 Å outwards. Stiff modes rule the phonons' mean energy, so a Huang–Rhys factor made from it would be a lower bound. In our tests in GaN, this method's emission peaks were 0.15 to 0.9 eV too low.", "This method gives each carrier all of its band edge's move from r²SCAN to HSE06, or none of it, though a carrier may really take a part. Carriers that several atoms near the defect share, or that spread widely only in the larger supercell, are given none, which may leave the calculated state too low at a charge of +2, +1, −1 and −2. So the energy at a charge of +2, +1, −1 or −2 turns on that, and isn't settled. That leaves the list of stable charges and the levels (+2/+1), (+1/0), (0/−2) and (−2/−3) unsettled.", "The energy at a charge of +2 turns on whether one of its orbitals shifts with a band edge from r²SCAN to HSE06, so neither that nor its levels are settled. Whether a charge more positive than +1 is stable isn't known, since that turns on an energy that this method can't give.", "These numbers aren't settled, and are only for information. The charges that came out stable are +2, +1, 0, −2, −3 and −4. With the Fermi level at the valence-band top, the formation energy came out at 7.49 eV at a charge of +2, 7.68 eV at +1, 10.56 eV at −1 and 12.17 eV at −2. Counted from the valence-band top, the runs put the level (+2/+1) at 0.18 eV, the level (+1/0) at 1.11 eV, the level (0/−2) at 1.69 eV and the level (−2/−3) at 1.81 eV.", "The size correction reaches 3.5 eV in the first supercell, so the energy at a charge of −4 is less sure. Each charge's spin was chosen at a k-point that splits degenerate levels, and in PBEsol unless another came close there or a triplet was run as above, so a higher one may be the true one. Only the nearest neighbours are listed, so longer bonds may be left out. HSE06 often makes so wide a gap too narrow, by a few tenths of an eV or, in the widest, by over 2 eV, so levels may lie further from one edge or both than is given, and one just inside the true gap may be missed. The edges' error also passes into the formation energies of charged states, and of those with a shallow or localised carrier."]}, "run_times": {"this_property": ["Our DFT code, r²SCAN single point (6 atoms, 160 k-points): 4 s on 4 vCPUs (AMD EPYC).", "Our DFT code, HSE06 single point (6 atoms, 200 k-points): 10 s on 16 vCPUs (AMD EPYC).", "Our DFT code, r²SCAN single point with band energies (6 atoms, 490 k-points, bands at 4 k-points): 6 s on 4 vCPUs (AMD EPYC).", "Our DFT code, r²SCAN DFPT Γ-point phonons, permittivity and Born charges with their ground state (6 atoms, 250 k-points, further k-points of its own for the field's response): 24 s on 4 vCPUs (AMD EPYC).", "pydefect, finite-size charge corrections, 69 runs: 2 to 4 s each on 4 vCPUs, summing to 2.7 min.", "Our DFT code, r²SCAN relaxation of a supercell's atoms, to compare its spins, 2 runs (95 atoms, 1 k-point): 3.7 min (4 steps) and 8.4 min (spin-polarised, 6 steps) on 4 vCPUs (Intel Xeon).", "Its runs, timed or not, include those on the perfect crystal, and any on an element, but not those behind its hull of competing phases."]}}